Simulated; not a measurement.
{"formula": "Ca3Ag2Au4", "space_group": "C2/m", "property": "electric field gradients and quadrupole couplings", "method": {"name": "r²SCAN", "program": "dft", "known_error": "These runs use's own PAW data, which differ from the ground state's."}, "notes": ["The gradients are for atoms at rest. Vzz is the tensor's principal value of largest size. A coupling is the size of eQVzz/h, for the isotope's tabulated quadrupole moment Q (Stone, IAEA, INDC(NDS)-0833, 2021). A site's number counts its element's sites in the structure's order.", "Spin–orbit coupling is left out, which can move the gradients at and beside Au. In our tests it moved some heavy elements' by next to nothing, and Bi's in Bi₂Se₃ by over half."], "caution": "Some of these results are doubtful; see the notes after them.", "values": {"sites": {"Ca1": {"Vzz_1e21_V_per_m2": -0.76, "asymmetry": 0.65, "isotope": "43Ca", "quadrupole_coupling_size_MHz": 0.752, "highest_NQR_line_MHz": 0.154}, "Ca2": {"Vzz_1e21_V_per_m2": 0.6, "asymmetry": 0.46, "isotope": "43Ca", "quadrupole_coupling_size_MHz": 0.595, "highest_NQR_line_MHz": 0.125}, "Ag": {"Vzz_1e21_V_per_m2": 5.91, "asymmetry": 0.05}, "Au1": {"Vzz_1e21_V_per_m2": 16.5, "asymmetry": 0.54, "Vzz_axis": "towards a neighbouring Ag", "isotope": "197Au", "quadrupole_coupling_size_MHz": 218, "highest_NQR_line_MHz": 114}, "Au2": {"Vzz_1e21_V_per_m2": 26.2, "asymmetry": 0.1, "Vzz_axis": "at 82° to its shortest bond (to Ag)", "isotope": "197Au", "quadrupole_coupling_size_MHz": 347, "highest_NQR_line_MHz": 174}}}, "structure": {"cell": {"a": 10.848, "b": 4.677, "c": 8.906, "beta": 115.15}, "sites": [["Ca", "2a", 0, 0, 0], ["Ca", "4i", 0.3509, 0, 0.3148], ["Ag", "4i", 0.3508, 0, 0.6847], ["Au", "4i", 0.0737, 0, 0.4063], ["Au", "4i", 0.2793, 0, 0.941]], "relaxed_in": "r²SCAN", "starting_structure": "a calculated one from the Alexandria database"}, "ground_state": {"method": "r²SCAN", "program": "dft", "energy_above_hull_meV_per_atom": 31, "magnetic_order": "none"}, "notes_on_the_results": {"notes": ["By Löwdin's projections in the DFT code, Au1's d orbitals hold 9.76 electrons, and dxy + dx²−y² − (dxz + dyz)/2 − dz² is −0.02, with z along the axis of Vzz; Au2's d orbitals hold 9.74 electrons, and dxy + dx²−y² − (dxz + dyz)/2 − dz² is −0.03, with z along the axis of Vzz. These counts move charge from anions to cations, so they compare only between sites with like neighbours, and to about 0.03 electron. A positive imbalance makes Vzz more positive, but uneven p orbitals, which aren't counted, often outweigh it.", "The gradient at Au1 and Au2 is less sure than the known error says. Those of linear gold(I) were 11 to 38% too small, and those of square-planar gold(III) up to 1.9 mm/s off, most of all where the measured one is near zero.", "At Ca1, Ca2 and Ag, a coarser mesh of k-points may change the gradient by up to a quarter, or by 0.04 × 10²¹ V/m² where it is small."]}, "run_times": {"this_property": ["r²SCAN single point with electric field gradients (9 atoms, 1,920 k-points): 71 s on 16 vCPUs (Intel Xeon).", "r²SCAN single point with electric field gradients on a coarser k-mesh as a check (9 atoms, 980 k-points): 3.8 min on 4 vCPUs (Intel Xeon).", "r²SCAN single point (9 atoms, 432 k-points): 25 s on 16 vCPUs (Intel Xeon).", "Together these used 41 vCPU-minutes."]}}